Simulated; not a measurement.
{"formula": "ThMgSn", "space_group": "I4/mmm", "property": "orbital make-up of the electronic states", "method": {"name": "r²SCAN, with Löwdin's projections of the states", "program": "our DFT code", "known_error": "In our tests on 61 crystals, our DFT code and VASP agreed within 0.05 eV on a centre and 1 point on a share nine times in ten, but another choice of orbitals often changes a share by 10 to 60% of itself, and typically moves a centre by 0.1 eV, or by 0.3 for an early metal's d and 0.7 for a metal's p."}, "notes": ["Our DFT code projects the states on free atoms' orbitals, made orthogonal by Löwdin's method, and our own script averages over energy, so counts and shares are approximate.", "A shell's centre is the mean energy of the middle 80% of its filled states, over all its element's atoms, and its marks are the means around their 10% and 90% points. Its count includes its share of the bonds, so a formally empty shell has one too.", "Energies are from the Fermi level, and states are counted down to −12 eV, or −17 for Th 6d, Sn 5s and Sn 5p. A shell may have gaps between its marks, so its centre is a mean and needn't be a level. Weight in a distant band can pull a mark far out, and the centre too.", "Densities of states are of both spins, and are converged to about 5%, except beside narrow peaks and in dips. Those at the Fermi level are averaged over about 0.1 eV, so beside a steep edge they take in its tail.", "The rest of the states lies in shells that aren't named, such as most elements' outer s, or in no orbital, as between the atoms. Most metals' empty p shells aren't projected on, so their neighbours' counts and shares take in part of that weight.", "The d shell of Th is wide enough to take in part of the neighbours' states, so its weight in the filled states and at the Fermi level can be too high.", "The f shell of Th is empty in the free atom, so its count is mixed in from other states, and its weight in the filled states and at the Fermi level depends much on the projection.", "These states are calculated without spin–orbit coupling, which would split Sn 5p, Th 5f and Th 6d."], "structure": {"cell": {"a": 4.47, "c": 16.334}, "sites": [["Th", "4e", 0, 0, 0.1715], ["Mg", "4c", 0, 0.5, 0], ["Sn", "4e", 0, 0, 0.371]], "relaxed_in": "r²SCAN", "starting_structure": "a calculated one from the Alexandria database"}, "values": {"filled_shells": {"Th 6d": {"electrons_per_atom": 3.1, "centre_eV": -1.88, "lower_mark_eV": -5.6, "upper_mark_eV": -0.4}, "Th 5f": {"electrons_per_atom": 0.4, "centre_eV": -1.31, "lower_mark_eV": -3.9, "upper_mark_eV": -0.2}, "Sn 5s": {"electrons_per_atom": 1.4, "centre_eV": -7.65, "lower_mark_eV": -8.5, "upper_mark_eV": -5.0}, "Sn 5p": {"electrons_per_atom": 3.3, "centre_eV": -2.4, "lower_mark_eV": -4.2, "upper_mark_eV": -1.0}}, "states_at_the_fermi_level_per_eV_per_atom": 0.37, "mean_states_per_eV_per_atom_in_ranges_from_the_fermi_level": {"−1.5 to 0 eV": 0.61, "−0.3 to 0 eV": 0.44, "0 to 0.3 eV": 0.36, "0 to 1.5 eV": 0.89}, "shares_at_the_fermi_level_percent": {"Th 6d": 52, "Th 5f": 19, "Sn 5p": 14, "Sn 5s": 1, "the rest": 13}, "states_at_the_fermi_level_per_eV_per_atom_of_its_element": {"Th 6d": 0.58, "Th 5f": 0.22, "Sn 5s": 0.016, "Sn 5p": 0.16}}, "ground_state": {"method": "r²SCAN", "program": "our DFT code", "energy_above_hull_meV_per_atom": 0, "magnetic_order": "none"}, "notes_on_the_results": {"notes": ["Within 1.5 eV of the Fermi level the density of states, per eV and atom and averaged over about 0.1 eV, is highest (2.08) at the upper end of that range. Within 1.5 eV of the Fermi level it is lowest (0.35) at +0.20 eV."]}, "run_times": {"this_property": ["Our DFT code, r²SCAN single point with density of states (6 atoms, 8×8×8 k-mesh, 15×15×15 k-mesh for the density of states): 19 s on 16 vCPUs (Intel Xeon)."]}}